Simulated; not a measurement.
{"series": "Capture at the levels of Ge_Al–Ge_Al in wurtzite AlN", "what_changes": "the charge", "about": "These values are gathered from the members' own records, and the series may have further members that aren't given here. A pair of members is compared in the methods that have both. The methods disagree on it if two put it in opposite orders, each by more than any stated margin, and it's otherwise too close to tell if one is within that margin. Signs are counted likewise. A percentage is null where the mean size is within the margin. Agreement between methods doesn't show that they're right.", "quantities": [{"quantity": "the level above the valence band, in eV", "methods_and_checks": ["DFT, in supercells of 120 to 224 sites, with the screened hybrid HSE06, r²SCAN with 1/ε∞ of exact exchange (DD-r²SCAN), the middle-range hybrid HISS and plain r²SCAN. Each has its own band edges and its own curves, along the line between the two charges' minima. A small v is a vacancy. HSE06's levels passed their lab check, missing 55 measured ones, mostly in Si, Ge and GaN, by 0.13 eV on average (10% of the gap), while HISS's and r²SCAN's failed it. HSE06's differences within a host missed by 0.14 eV, nearly their own mean size, its only three in oxides were about 0.4 eV too shallow, and no gate oxide or silicon nitride was checked."], "members": [{"member": "(+2/+1)", "note": "+1 is never the stable charge. Its own record has further notes.", "HSE06": 4.59, "DD-r²SCAN": 5.12, "HISS": 5.25, "r²SCAN": 3.9}, {"member": "(+1/0)", "note": "+1 is never the stable charge. Its own record has further notes.", "HSE06": 3.64, "DD-r²SCAN": 4.19, "HISS": 4.11, "r²SCAN": 3.11}, {"member": "(0/-1)", "note": "-1 is never the stable charge.", "HSE06": 5.39, "DD-r²SCAN": 5.95, "HISS": 6.09, "r²SCAN": 4.69}], "agreement": {"margin": 0.03, "all methods": {"on_each_member's_sign": {"agree": 3, "disagree": 0}, "on_each_pair's_order": {"agree": 3, "disagree": 0}}, "DD-r²SCAN against HSE06": {"on_each_member's_sign": {"agree": 3, "disagree": 0}, "on_each_pair's_order": {"agree": 3, "disagree": 0}, "mean_difference": 0.547, "mean_absolute_difference_as_percent_of_the_mean_size": 12.0, "mean_absolute_difference_in_changes_between_members_as_percent_of_their_mean_size": 1.7}, "HISS against HSE06": {"on_each_member's_sign": {"agree": 3, "disagree": 0}, "on_each_pair's_order": {"agree": 3, "disagree": 0}, "mean_difference": 0.61, "mean_absolute_difference_as_percent_of_the_mean_size": 13.4, "mean_absolute_difference_in_changes_between_members_as_percent_of_their_mean_size": 13.1}, "r²SCAN against HSE06": {"on_each_member's_sign": {"agree": 3, "disagree": 0}, "on_each_pair's_order": {"agree": 3, "disagree": 0}, "mean_difference": -0.64, "mean_absolute_difference_as_percent_of_the_mean_size": 14.1, "mean_absolute_difference_in_changes_between_members_as_percent_of_their_mean_size": 9.7}}}, {"quantity": "the mean of the two charges' relaxation energies, in eV", "methods_and_checks": ["DFT, in supercells of 120 to 224 sites, with the screened hybrid HSE06, r²SCAN with 1/ε∞ of exact exchange (DD-r²SCAN), the middle-range hybrid HISS and plain r²SCAN. Each has its own band edges and its own curves, along the line between the two charges' minima. A small v is a vacancy. These missed their lab check: 20 in HSE06, mostly in GaN, were too large by 0.17 eV on average (53% of their mean), as an offset and not a factor, though changes within a host were good to 28%."], "members": [{"member": "(+2/+1)", "note": "+1 is never the stable charge. Its own record has further notes. HSE06's, DD-r²SCAN's, HISS's and r²SCAN's rest on an extended curve.", "HSE06": 1.24, "DD-r²SCAN": 1.46, "HISS": 1.53, "r²SCAN": 1.21}, {"member": "(+1/0)", "note": "+1 is never the stable charge. Its own record has further notes.", "HSE06": 1.56, "DD-r²SCAN": 1.65, "HISS": 1.73, "r²SCAN": 1.48}, {"member": "(0/-1)", "note": "-1 is never the stable charge. HSE06's and r²SCAN's rest on an extended curve.", "HSE06": 1.03, "DD-r²SCAN": 1.12, "HISS": 1.14, "r²SCAN": 1.04}], "agreement": {"margin": 0.03, "all methods": {"on_each_member's_sign": {"agree": 3, "disagree": 0}, "on_each_pair's_order": {"agree": 3, "disagree": 0}}, "DD-r²SCAN against HSE06": {"on_each_member's_sign": {"agree": 3, "disagree": 0}, "on_each_pair's_order": {"agree": 3, "disagree": 0}, "mean_difference": 0.133, "mean_absolute_difference_as_percent_of_the_mean_size": 10.4, "mean_absolute_difference_in_changes_between_members_as_percent_of_their_mean_size": 24.5}, "HISS against HSE06": {"on_each_member's_sign": {"agree": 3, "disagree": 0}, "on_each_pair's_order": {"agree": 3, "disagree": 0}, "mean_difference": 0.19, "mean_absolute_difference_as_percent_of_the_mean_size": 14.9, "mean_absolute_difference_in_changes_between_members_as_percent_of_their_mean_size": 34.0}, "r²SCAN against HSE06": {"on_each_member's_sign": {"agree": 3, "disagree": 0}, "on_each_pair's_order": {"agree": 3, "disagree": 0}, "mean_difference": -0.0333, "mean_absolute_difference_as_percent_of_the_mean_size": 3.1, "mean_absolute_difference_in_changes_between_members_as_percent_of_their_mean_size": 17.0}}}, {"quantity": "the classical barrier to capturing an electron, in eV, where the level is in the gap and the curves give one under 2.5", "methods_and_checks": ["DFT, in supercells of 120 to 224 sites, with the screened hybrid HSE06, r²SCAN with 1/ε∞ of exact exchange (DD-r²SCAN), the middle-range hybrid HISS and plain r²SCAN. Each has its own band edges and its own curves, along the line between the two charges' minima. A small v is a vacancy. These missed their lab check: half of 16 in HSE06 were 0.12 to 2.3 eV where the measured activation energy is under 0.09, so a high one doesn't show that the real capture is slow."], "members": [{"member": "(+2/+1)", "note": "+1 is never the stable charge. Its own record has further notes. HSE06's, DD-r²SCAN's, HISS's and r²SCAN's rest on an extended curve.", "HSE06": 0.0, "DD-r²SCAN": 0.05, "HISS": 0.01, "r²SCAN": 0.0}, {"member": "(+1/0)", "note": "+1 is never the stable charge. Its own record has further notes. HISS's and r²SCAN's rest on an extended curve.", "HSE06": 0.03, "r²SCAN": 0.01}, {"member": "(0/-1)", "note": "-1 is never the stable charge.", "DD-r²SCAN": 0.05}]}, {"quantity": "the classical barrier to capturing a hole, in eV, where the level is in the gap and the curves give one under 2.5", "methods_and_checks": ["DFT, in supercells of 120 to 224 sites, with the screened hybrid HSE06, r²SCAN with 1/ε∞ of exact exchange (DD-r²SCAN), the middle-range hybrid HISS and plain r²SCAN. Each has its own band edges and its own curves, along the line between the two charges' minima. A small v is a vacancy. These missed their lab check: half of 16 in HSE06 were 0.12 to 2.3 eV where the measured activation energy is under 0.09, so a high one doesn't show that the real capture is slow."], "members": [{"member": "(+2/+1)", "note": "+1 is never the stable charge. Its own record has further notes."}, {"member": "(+1/0)", "note": "+1 is never the stable charge. Its own record has further notes. HSE06's is over 2.5."}, {"member": "(0/-1)", "note": "-1 is never the stable charge. HSE06's is over 2.5."}]}]}